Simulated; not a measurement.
{"formula": "Y5Ir2In", "space_group": "I4/mcm", "property": "electric field gradients and quadrupole couplings", "method": {"name": "r²SCAN", "program": "dft", "known_error": "These runs use the DFT code's usual PAW data, as the ground state did."}, "notes": ["The gradients are for atoms at rest. Vzz is the tensor's principal value of largest size. A coupling is the size of eQVzz/h, for the isotope's tabulated quadrupole moment Q (Stone, IAEA, INDC(NDS)-0833, 2021). A site's number counts its element's sites in the structure's order.", "Spin–orbit coupling is left out, which can move the gradients at and beside Ir and In. In our tests it moved some heavy elements' by next to nothing, and Bi's in Bi₂Se₃ by over half.", "The gradients are those of the magnetic state, whose order, uneven filling of the orbitals or slight distortion can give a site a gradient or an asymmetry that the structure's symmetry forbids. Where it makes a site's atoms differ, the largest is given. An NQR line leaves out the hyperfine field of that order, which would split it."], "caution": "Some of these results are doubtful; see the notes after them.", "values": {"sites": {"Y1": {"Vzz_1e21_V_per_m2": 5.56, "asymmetry": 0.0}, "Y2": {"Vzz_1e21_V_per_m2": 0.44, "asymmetry": 0.82}, "Ir": {"Vzz_1e21_V_per_m2": -15.0, "asymmetry": 0.21, "Vzz_axis": "at right angles to c (towards a neighbouring Ir)", "isotope": "191Ir", "quadrupole_coupling_size_MHz": 295, "highest_NQR_line_MHz": 149}, "In": {"Vzz_1e21_V_per_m2": -1.08, "asymmetry": 0.0, "isotope": "115In", "quadrupole_coupling_size_MHz": 20.1, "highest_NQR_line_MHz": 3.34}}}, "structure": {"cell": {"a": 7.781, "c": 13.573}, "sites": [["Y", "4c", 0, 0, 0], ["Y", "16l", 0.1586, 0.6586, 0.1332], ["Ir", "8h", 0.3589, 0.8589, 0], ["In", "4a", 0, 0, 0.25]], "relaxed_in": "r²SCAN", "starting_structure": "a calculated one from the Alexandria database"}, "ground_state": {"method": "r²SCAN", "program": "dft", "energy_above_hull_meV_per_atom": 9, "magnetic_order": "ferromagnetic", "kind_of_order_is_decided_in_this_method": false}, "notes_on_the_results": {"notes": ["By Löwdin's projections in the DFT code, Ir's d orbitals hold 8.17 electrons, and dxy + dx²−y² − (dxz + dyz)/2 − dz² is +0.05, with z along the axis of Vzz. These counts move charge from anions to cations, so they compare only between sites with like neighbours, and to about 0.03 electron. A positive imbalance makes Vzz more positive, but uneven p orbitals, which aren't counted, often outweigh it.", "The gradient at Ir is less sure than the known error says.", "At Y1, Y2 and In, a coarser mesh of k-points may change the gradient by up to a quarter, or by 0.04 × 10²¹ V/m² where it is small.", "Where the asymmetry is near 1, Vzz's sign and axis say little.", "The remaining notes are on the crystal's structure and ground state.", "The magnetic order is undecided, since the lowest states are too close to rank with confidence. DFT often gives a metal weak moments that the real one lacks, so this one's may not be real."]}, "run_times": {"this_property": ["r²SCAN single point with electric field gradients (16 atoms, 8×8×8 k-mesh, spin-polarised): 66 s on 16 vCPUs (Intel Xeon).", "r²SCAN single point with electric field gradients on a coarser k-mesh as a check (16 atoms, 245 k-points, spin-polarised): 6.2 min on 4 vCPUs (Intel Xeon).", "r²SCAN single point (16 atoms, 245 k-points, spin-polarised): 66 s on 16 vCPUs (AMD EPYC).", "Together these used 60 vCPU-minutes."]}}